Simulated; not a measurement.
{"formula": "SrTiO3", "space_group": "Pm-3m", "property": "a dopant's or impurity's charge states, levels and formation energy", "of": {"defect": "Mg on Sr's site"}, "series": ["Guests on Sr's site in SrTiO3 (Pm-3m)", "Mg on Sr's site in different crystals"], "results": {"r²SCAN": {"method": {"name": "r²SCAN supercell at one k-point, searched from several starting structures in PBEsol, corrected for its size, and set against HSE06's band edges, with the energies of the states that are stable or nearly so from a larger supercell of 130 atoms", "program": "VASP 6.6.1 for the supercells and the alignment of the band edges, and our DFT code for the host's permittivities, gap in HSE06 and competing phases, with our own scripts for the search, the relaxations and the size correction", "known_error": "As it's run here, against 16 measured levels of s and p elements on a site (12 in Si or Ge), this method was 0.09 eV off on average, or 7% of the gap (34% at worst), where guessing mid-gap is 31% off. That passed our mark. It gave no value for 2 more. The tests of the method as it's run here weren't blind: the calculation, and our rules for which values count, were refined after results on those cases had been seen, though nothing was fitted to them. Formation energies were checked only for 8 interstitial 3d metals in Si, and were 0.43 eV (16%) from measured ones on average, and mostly too low.", "formation_energies": "They are VASP's, all raised by 0.06 eV, which is our DFT code's difference from it on single points at a charge of 0, each with its own elements. That is because VASP's PAW files here are lighter."}, "values": {"host_band_gap_in_HSE06_eV": 3.33, "stable_charges": [2, 0], "transition_levels": [{"charges": "+2/0", "above_valence_band_eV": 0.69, "below_conduction_band_eV": 2.65}], "formation_energy_with_fermi_level_at_valence_band_top_eV": {"+2": 0.12, "0": 1.49}, "formation_energy_with_fermi_level_in_mid_gap_eV": 1.49, "growth_for_these_energies": {"favours_the_defect": "most", "chemical_potentials_from_elements_at_0_K_eV": {"Mg": -1.32, "Sr": -2.34}, "in_equilibrium_with": ["solid MgTiO₃ from the Materials Project"]}, "further_charges_may_be_stable": true}, "bader_charges": {"method": "Bader's partition of r²SCAN's density in our DFT code, on VASP's structures and spins, in units of e. They are usually much smaller than formal charges.", "by_the_cell's_charge": {"+2": {"guest": 1.78, "atom_that_it_replaces": 1.63, "nearest_neighbours": [{"element": "O", "count": 6, "mean_charge": -1.24, "in_the_perfect_crystal": -1.32}]}, "0": {"guest": 1.77, "atom_that_it_replaces": 1.63, "nearest_neighbours": [{"element": "O", "count": 5, "mean_charge": -1.38, "in_the_perfect_crystal": -1.32}]}}}, "second_code": {"method": "Our DFT code repeated the stable states in r²SCAN as single points on VASP's structures and spins, with its own PAW files and its own energies of the elements. It then searched each for a lower electronic state, with the spin free and the atoms held. The structures, the band edges, any change in a larger supercell and any hydrogen-like estimate are taken from the first calculation, so those aren't checked.", "levels_above_valence_band": {"(+2/0)": {"VASP_eV": 0.69, "dft_eV": 0.73, "difference_as_percent_of_the_gap": 1.4}}, "formation_energy_from_the_elements_in_mid_gap": {"VASP_eV": 2.46, "dft_eV": 2.51, "difference_as_percent": 2.2}, "search_by_charge": {"+2": "It found no state more than 0.05 eV lower.", "0": "It found no state more than 0.05 eV lower."}}}, "HSE06": {"method": {"name": "HSE06 supercell at one k-point, with the atoms relaxed from where r²SCAN left them after a search in PBEsol, and corrected for its size, with r²SCAN's changes of energy in a larger supercell of 130 atoms", "program": "Our DFT code, after the semilocal runs in VASP 6.6.1, with our own scripts for the search, the relaxations and the size correction", "known_error": "As it's run here, against 18 measured levels of s and p elements on a site (13 in Si or Ge), this method was 0.08 eV off on average, or 9% of the gap (36% at worst), and mostly too high, where guessing mid-gap is 32% off. That passed our mark. The tests of the method as it's run here weren't blind: the calculation, and our rules for which values count, were refined after results on those cases had been seen, though nothing was fitted to them."}, "values": {"host_band_gap_eV": 3.33, "stable_charges": [2, 0], "transition_levels": [{"charges": "+2/0", "above_valence_band_eV": 0.8, "below_conduction_band_eV": 2.53}], "further_charges_may_be_stable": true}}, "DD-RSH-CAM": {"method": {"name": "DD-RSH-CAM supercell at one k-point, with the atoms relaxed from where r²SCAN left them after a search in PBEsol, and corrected for its size, with r²SCAN's changes of energy in a larger supercell of 130 atoms", "program": "Our DFT code, after the semilocal runs in VASP 6.6.1, with our own scripts for the search, the relaxations and the size correction", "known_error": "As it's run here, against 16 measured levels of s and p elements on a site (13 in Si or Ge), this method was 0.10 eV off on average, or 10% of the gap (42% at worst), and mostly too high, where guessing mid-gap is 31% off. That passed our mark. It gave no value for 2 more. The tests of the method as it's run here weren't blind: the calculation, and our rules for which values count, were refined after results on those cases had been seen, though nothing was fitted to them."}, "values": {"host_band_gap_eV": 4.27, "stable_charges": [2, 0], "transition_levels": [{"charges": "+2/0", "above_valence_band_eV": 1.27, "below_conduction_band_eV": 2.99}], "further_charges_may_be_stable": true}}}, "formation_energy_from_the_elements_in_mid_gap": {"about": "The guest comes from its element at 0 K, and any atom that it replaces returns to its own, so no compound limits their chemical potentials. The Fermi level is in the middle of HSE06's gap, and each method has its own lowest charge there. The elements have r²SCAN's structures and magnetic orders in each method, but for weak moments and moves worth under 0.05 eV, and any change that r²SCAN found in a larger supercell is added in each. Unless it's noted otherwise, the r²SCAN and rev-vdW-DF2 values are VASP's, shifted by our DFT code's difference from it on single points in r²SCAN. The HSE06 value comes from the same code and supercells as its levels, with no dispersion forces. The rev-vdW-DF2 value comes from single points in VASP on r²SCAN's structures and spins, at each charge within 0.5 eV of the lowest in r²SCAN. HSE06's and rev-vdW-DF2's formation energies haven't been checked against measurements.", "r²SCAN": {"program": "VASP, shifted towards our DFT code", "charge": 0, "energy_eV": 2.51}, "HSE06": {"program": "our DFT code", "charge": 0, "energy_eV": 2.32, "by_charge_with_fermi_level_at_valence_band_top_eV": {"+2": 0.71, "0": 2.32}}, "rev-vdW-DF2": {"program": "VASP, shifted towards our DFT code", "charge": 0, "energy_eV": 2.44}, "agreement": {"on_the_sign": "they agree", "spread_eV": 0.19, "spread_as_percent_of_the_mean_size": 8}}, "explaining_quantities": {"about": "These are for the first supercell, and the charges that came out stable, except those whose energy is only an estimate. Each functional relaxes from the last one's structure, and stops once it's predicted to gain under 8 meV more (16 in r²SCAN, after its first step), so distances may be a few hundredths of an Å off its own minimum, or still the last one's. One k-point can split bonds that should be equal, by as much as 6% for a soft centre in a narrow gap, and so a splitting of that size doesn't show a real distortion. A guest's move off its site may be false too. Orbitals are Kohn–Sham ones at the supercell's one k-point, which misses the band edges, and count from that functional's own valence-band top with no correction for the cell's charge, so they aren't transition levels. The nearest atoms needn't all be bonded.", "host_band_edges_on_r²SCAN's_structure_with_the_mean_potentials_aligned": {"r²SCAN": {"valence_band_top_eV": 0.0, "conduction_band_bottom_eV": 2.24}, "HSE06": {"valence_band_top_eV": -0.7, "conduction_band_bottom_eV": 2.63}}, "r²SCAN": {"moments_and_shares": "within VASP's atomic spheres", "nearest_atoms_of_the_replaced_atom_Å": {"O": [2.76, 2.76, 2.76, 2.76, 2.76, 2.76, 2.76, 2.76, 2.76, 2.76, 2.76, 2.76]}, "by_charge": {"+2": {"nearest_atoms_Å": {"O": [2.16, 2.17, 2.18, 2.27, 2.34, 2.37, 2.79, 3.09, 3.2], "Ti": [2.9, 3.12, 3.2]}, "guest_off_its_site_Å": 0.53, "largest_move_of_a_host_atom_Å": 1.46, "the_cell's_moment_μB": 0, "highest_filled_orbital": {"eV": -0.38, "percent_on_the_guest": 0}, "lowest_empty_orbital": {"eV": 2.54, "percent_on_the_guest": 0}}, "0": {"no_atom_moved_in_this_functional": true, "nearest_atoms_Å": {"O": [2.12, 2.12, 2.14, 2.14, 2.14, 3.42], "Ti": [2.81, 2.81], "Sr": [3.39, 3.41]}, "guest_off_its_site_Å": 0.86, "largest_move_of_a_host_atom_Å": 0.37, "the_cell's_moment_μB": 0, "highest_filled_orbital": {"eV": -0.32, "percent_on_the_guest": 0}, "lowest_empty_orbital": {"eV": 2.67, "percent_on_the_guest": 0}}}}, "HSE06": {"moments_and_shares": "Hirshfeld's and Voronoi's, in our DFT code", "nearest_atoms_of_the_replaced_atom_Å": {"O": [2.76, 2.76, 2.76, 2.76, 2.76, 2.76, 2.76, 2.76, 2.76, 2.76, 2.76, 2.76]}, "by_charge": {"+2": {"nearest_atoms_Å": {"O": [2.18, 2.32, 2.33, 2.43, 2.81, 3.19], "Ti": [2.88, 3.17, 3.17]}, "guest_off_its_site_Å": 0.53, "largest_move_of_a_host_atom_Å": 1.48, "the_cell's_moment_μB": 0, "highest_filled_orbital": {"eV": -0.39, "percent_on_the_guest": 0}, "lowest_empty_orbital": {"eV": 3.79, "percent_on_the_guest": 0}}, "0": {"nearest_atoms_Å": {"O": [2.05, 2.14, 2.16, 2.16, 2.16, 3.07, 3.11, 3.42], "Ti": [2.82, 2.82], "Sr": [3.4, 3.4]}, "guest_off_its_site_Å": 0.88, "largest_move_of_a_host_atom_Å": 0.34, "the_cell's_moment_μB": 0, "highest_filled_orbital": {"eV": -0.31, "percent_on_the_guest": 0}, "lowest_empty_orbital": {"eV": 3.87, "percent_on_the_guest": 0}}}}, "DD-RSH-CAM": {"moments_and_shares": "Hirshfeld's and Voronoi's, in our DFT code", "nearest_atoms_of_the_replaced_atom_Å": {"O": [2.76, 2.76, 2.76, 2.76, 2.76, 2.76, 2.76, 2.76, 2.76, 2.76, 2.76, 2.76]}, "by_charge": {"+2": {"nearest_atoms_Å": {"O": [2.09, 2.11, 2.17, 2.19, 2.42, 2.67, 2.88, 3.11, 3.12, 3.18], "Ti": [2.83]}, "guest_off_its_site_Å": 0.59, "largest_move_of_a_host_atom_Å": 1.49, "the_cell's_moment_μB": 0, "highest_filled_orbital": {"eV": -0.42, "percent_on_the_guest": 0}, "lowest_empty_orbital": {"eV": 4.74, "percent_on_the_guest": 0}}, "0": {"nearest_atoms_Å": {"O": [2.03, 2.16, 2.17, 2.17, 3.08, 3.42], "Ti": [2.8, 2.8], "Sr": [3.39, 3.39]}, "guest_off_its_site_Å": 0.89, "largest_move_of_a_host_atom_Å": 0.32, "the_cell's_moment_μB": 0, "highest_filled_orbital": {"eV": -0.29, "percent_on_the_guest": 0}, "lowest_empty_orbital": {"eV": 4.8, "percent_on_the_guest": 0}}}}}, "structure": {"host": {"relaxed_in": "r²SCAN", "relaxed_by": "our DFT code", "cell": {"a": 3.907}, "sites": [["Sr", "1a", 0, 0, 0], ["Ti", "1b", 0.5, 0.5, 0.5], ["O", "3c", 0, 0.5, 0.5]], "starting_structure": "a measured one from the Crystallography Open Database"}, "defect_in_r²SCAN": {"supercell_vectors_Å": [[3.907, 7.813, 3.907], [3.907, 3.907, -7.813], [-3.907, 7.813, -3.907]], "the_16_nearest_atoms_from_the_guest_by_charge_Å": {"+2": [["O", 0.55, 0.87, 1.9], ["O", 1.51, -1.45, 0.54], ["O", -0.16, -1.46, -1.6], ["O", -0.17, 1.93, -1.17], ["O", -1.8, -1.42, 0.46], ["O", 1.88, 0.29, -1.41], ["O", -2.27, 0.28, -1.6], ["Ti", 1.75, -1.68, -1.59], ["O", -0.14, 2.18, 2.19], ["Ti", -2.14, -1.65, -1.56], ["Ti", 1.74, 2.2, -1.53], ["O", -0.16, -1.82, 2.63], ["O", 2.05, 2.46, 0.44], ["O", -2.36, 2.21, 0.44], ["O", -2.13, 0.3, 2.55], ["Ti", -2.11, 2.13, -1.53]], "0": [["O", -1.51, 1.49, 0.01], ["O", -1.24, -0.63, -1.61], ["O", 0.64, 1.23, -1.63], ["O", 0.63, 1.25, 1.62], ["O", -1.22, -0.63, 1.65], ["Ti", -1.41, 1.39, 1.99], ["Ti", -1.41, 1.39, -2.0], ["O", -1.27, -2.83, 0.01], ["O", 2.84, 1.24, 0.0], ["Sr", 0.58, 3.34, -0.01], ["Sr", -3.35, -0.6, 0.0], ["O", 2.61, -0.63, 2.11], ["O", 0.62, -2.63, -2.1], ["Ti", 2.52, 1.35, 1.9], ["Ti", 2.53, 1.31, -1.92], ["O", 2.65, -0.63, -2.11]]}}}, "notes": {"on all the methods": ["The perfect crystal gains by a distortion that a defect or a carrier set off in another calculation, so it is probably unstable at 0 K. These numbers count from the undistorted form, and a state whose cell has taken up that distortion comes out too low.", "Charges from +2 to −2 were calculated, in a supercell of 60 atoms whose images lie 9.6 Å apart. There, at one mean-value k-point, away from Γ, VASP relaxed 43 defect structures with PBEsol, and then, with r²SCAN, the best at each charge that the defect held. A relaxation stops, often at its first step in the second functional, once it is predicted to gain under 4 meV more in the first or 8 meV in the second (16 after its first step), and that gain is counted. One that runs out of steps may have up to 50 meV left. The size correction (after Kumagai and Oba) uses a static permittivity taken as over 200. In our DFT code's perturbation theory with r²SCAN a polar vibration is imaginary, at 91i cm⁻¹, so the crystal has no static permittivity of its own, and that vibration is taken as real and very soft. Of the structures in PBEsol, 24 began from random distortions, at charges of +2 and 0, and twelve of these came to no usable end. Where PBEsol left other forms near the best there, the lowest few were relaxed in r²SCAN too. Last, one in PBEsol began from the best structure of a nearby charge. That stage found no clearly lower state that is counted.", "The search didn't go past a charge of +2, at which two O are bonded to each other. Such a state can often take a further hole, so a higher charge may be stable.", "An electron that might trap itself beside it wasn't sought.", "This Mg has no valence electron left to give once the defect's charge is 0, so at +2 the further holes are on the host's atoms.", "Only the nearest neighbours are listed, so longer bonds may be left out.", "Every value leaves out spin–orbit coupling, which in r²SCAN narrows the host's gap by 0.02 eV (1%).", "The host was relaxed with its symmetry kept. On a coarser k-mesh that both codes took, VASP's gap with the supercell's PAW files differs from our DFT code's in HSE06 by −0.077 eV (−2.3%), and in DD-RSH-CAM by −0.089 eV (−2.1%). The conduction-band bottom is set by our DFT code's gap, so depths below it from VASP's cells would change by as much against VASP's own.", "DD-RSH-CAM's share of exact exchange comes from the electronic permittivity in r²SCAN, and wasn't made self-consistent. Fitted to the screening in the random-phase approximation on r²SCAN's bands, its inverse range is 1.43 Å⁻¹.", "The search can still miss a lower structure. In 91 settled defects of a random sample, twelve further random starting structures at each charge that they held lowered the least energy at some Fermi level by over 0.1 eV in 11, in r²SCAN's first supercell. The median of those falls was 0.4 eV (17% of the gap), and the largest 1.9 eV. Counting unstable charges too, 27 of 424 states fell by over 0.1 eV. This record's values include no such further random structures.", "To scale any error here, 0.1 eV is 3% of this crystal's gap in HSE06. The tests and other runs of ours that the methods' notes cite mostly used earlier builds of the programs."], "on r²SCAN": ["Aligned by the mean electrostatic potential, HSE06's valence-band top lies 0.70 eV below r²SCAN's, and its conduction-band bottom 0.39 eV above r²SCAN's, whose gap is 2.24 eV with the supercell's settings. Unless it is said below, a deep level stays put while those edges move, so its depth changes by that edge's shift.", "With r²SCAN, VASP also relaxed the states that are stable or nearly so in a larger supercell, of 130 atoms whose images lie 12.4 Å apart, and corrected them likewise. That changed their energies by −0.39 eV at +2, −0.12 eV at +1 with the hole trapped and −0.09 eV at 0. The results include those changes, while the structures and the relaxation that follows a capture are the first cell's. Any other charge takes the change of the nearest one that was repeated without a trapped carrier. Counting from the valence-band top, the first cell alone gave (+2/0) at 0.54 eV. A still larger cell might move (+2/0) by up to as much again, either way.", "The level (+2/0) takes more than one electron at once (negative U), and there the charge +1 lies 0.42 eV higher with its hole self-trapped (and its self-interaction taken out).", "At a charge of 0, it has 5 O at 2.13 Å, where Sr had 12 O at 2.76 Å (of which 7 O are now 3.10 to 3.50 Å away), and lies 0.9 Å off the site. At a charge of +2, it has 7 O at 2.16 to 2.79 Å, where Sr had 12 O at 2.76 Å (of which 5 O are now 3.09 to 3.33 Å away), and lies 0.5 Å off the site, and one O atom has moved 1.5 Å towards the defect's site, and two O have formed a bond of 1.50 Å.", "The following capture's numbers are only for information, and aren't settled, since one of its two states is never stable. At a charge of +1 the defect can capture an electron from the conduction-band bottom, which frees 3.06 eV. The atoms then move, by 2.0 amu^½ Å in mass-weighted distance, and give 0.95 eV to phonons, so the emission peaks at 2.12 eV. Of that relaxation, 0.34 eV is the correction for the cell's size, mostly for the ions' polarisation beyond it. The motion and its forces are only those within the cell. By the forces that set off that motion, the phonons' mean energy is 62 meV, and so the Huang–Rhys factor is 15. That makes the band 0.57 eV wide at half its height in the cold, and 0.62 eV at 300 K. The two states' parabolas cross 1.2 eV up, which is the classical barrier to capture without light. Any error in HSE06's gap passes into these energies. This capture is at the level (+1/0), 0.27 eV above the valence-band top and 3.06 eV below the conduction-band bottom. That isn't among the levels above, since the state at a charge of +1 misses being stable by 0.42 eV where it comes nearest. In that state the hole traps itself. 57% of its orbital is on one O, with 29% in all on four more O nearby. The first O's 2 bonds to Ti, of 1.93 Å, lengthen by 0.10 Å, and its 3 bonds to Sr, of 2.50 to 3.06 Å, change by between −0.05 and +0.12 Å.", "With the Fermi level at the valence-band top, the formation energy is 1.22 eV at a charge of +1. By these runs that charge is never stable.", "O₂ is taken as no richer than at 1000 K and 1 bar, and all else is at 0 K.", "The level (+2/0) lies inside r²SCAN's own valence band, and would leave the gap if it moved with that edge to HSE06's. By this method, but for the move of the valence-band top to HSE06's, the last hole at a charge of +2 is bound hardly more deeply, if at all, than one that traps itself in the perfect crystal, which gains perhaps 0.15 eV with its self-interaction avoided. So it may belong or pass to the host, and that charge may not be stable. In such a compound of Ti, HSE06's gap may be too wide as well as too narrow, and the levels' depths err with it. The edges' error also passes into the formation energies of charged states, and of those with a shallow or localised carrier.", "At a charge of +2, some of the holes are in a bond between the host's own O atoms. In r²SCAN the lowest such bond that we found in the perfect crystal, calculated likewise, has its own level (+2/0) 0.34 eV above the valence-band top. To move two of the defect's holes into one far away would cost 0.70 eV at +2.", "The chemical potentials rest on energies at 0 K in r²SCAN, by our DFT code, of the elements, the host and any competing phases, each relaxed within its symmetry and searched for lower magnetic states in small cells. Those phases were picked from lists of known and predicted crystals by earlier calculations and learned potentials' estimates, so one may have been missed. Unmeasured cells that seem to be only the host with a little of the guest weren't counted.", "The formation energy depends only on the difference between the two chemical potentials, and other pairs may give the same.", "Between the charges +2 and 0 this Mg's Bader charge changes by only 0.01 e, so the carriers that make that difference probably lie mostly on the host's atoms."], "on HSE06": ["Our DFT code then relaxed the perfect cell and three of the defect's structures in HSE06, on the same lattice. The perfect cell's atoms hardly moved. The valence-band top is the perfect cell's highest level, moved by HSE06's step from its k-point to the true top, and the gap of 3.3 eV is HSE06's by our DFT code.", "At each structure's end our DFT code searched for a lower electronic state, with the net spin free. The atoms were held in that search, so it can miss a state that is lower only once they have moved. For the states that count it found none more than 0.03 eV lower.", "With r²SCAN, VASP also relaxed the states that are stable or nearly so in a larger supercell, of 130 atoms whose images lie 12.4 Å apart, and corrected them likewise. That changed their energies by −0.39 eV at +2, −0.12 eV at +1 and −0.09 eV at 0. HSE06 wasn't run in that cell, and its energies at those charges are given the same changes. A still larger cell might move a level by up to as much again, either way. Any other charge takes the change of the nearest one that was repeated without a trapped carrier. Where its own hole is spread and not trapped, that state takes the change of the one without it.", "As the Fermi level rises through the gap, the defect's charge goes from +2 to 0. (+2/0) lies 0.80 eV above the valence-band top and 2.53 eV below the conduction-band bottom. It takes more than one electron at once (negative U), and there the charge +1 lies 0.57 eV higher. No negative state was found to be stable in the gap.", "Counting from the valence-band top, the study from r²SCAN's energies, in the same gap, has (+2/0) at 0.68 eV.", "At a charge of 0, it has 5 O at 2.05 to 2.16 Å, where Sr had 12 O at 2.76 Å (of which 7 O are now 3.07 to 3.59 Å away), and lies 0.9 Å off the site.", "The defect's own relaxation in HSE06 gained 0.13 eV at +2, 0.09 eV at +1 and 0.09 eV at 0.", "In the study in r²SCAN, but for the move of the valence-band top to HSE06's, the last hole at a charge of +2 is bound hardly more deeply, if at all, than one that traps itself in the perfect crystal, which gains perhaps 0.15 eV with its self-interaction avoided. So it may belong or pass to the host, and that charge may not be stable. In such a compound of Ti, HSE06's gap may be too wide as well as too narrow, and the levels' depths err with it.", "At a charge of +2, some of the holes are in a bond between the host's own O atoms. In HSE06 the lowest such bond that we found in the perfect crystal, calculated likewise, has its own level (+2/0) 0.53 eV above the valence-band top. To move two of the defect's holes into one far away would cost 0.54 eV at +2."], "on DD-RSH-CAM": ["Our DFT code then relaxed the perfect cell and three of the defect's structures in DD-RSH-CAM, on the same lattice. The perfect cell's atoms hardly moved. The valence-band top is the perfect cell's highest level, moved by DD-RSH-CAM's step from its k-point to the true top, and the gap of 4.3 eV is DD-RSH-CAM's by our DFT code. DD-RSH-CAM's share of exact exchange falls from 100% at short range to 18% at long range, which is the inverse of the crystal's electronic permittivity, and is half way between at 0.3 Å. Where a band edge is made of d levels whose shell isn't full, DD-RSH-CAM's gap can be far too wide: by 1 to 3 eV in the monoxides from MnO to NiO (Liu et al., 2020, J. Phys.: Condens. Matter 32, 015502). In our tests it is 0.7 eV too wide in TiO₂, whose shell is empty, and in LiCoO₂, whose cobalt has no moment, it is 6.5 eV where HSE06 gives 4.2.", "At each structure's end our DFT code searched for a lower electronic state, with the net spin free. The atoms were held in that search, so it can miss a state that is lower only once they have moved. For the states that count it found none more than 0.03 eV lower.", "With r²SCAN, VASP also relaxed the states that are stable or nearly so in a larger supercell, of 130 atoms whose images lie 12.4 Å apart, and corrected them likewise. That changed their energies by −0.39 eV at +2, −0.12 eV at +1 and −0.09 eV at 0. DD-RSH-CAM wasn't run in that cell, and its energies at those charges are given the same changes. A still larger cell might move a level by up to as much again, either way. Any other charge takes the change of the nearest one that was repeated without a trapped carrier. Where its own hole is spread and not trapped, that state takes the change of the one without it.", "As the Fermi level rises through the gap, the defect's charge goes from +2 to 0. (+2/0) lies 1.27 eV above the valence-band top and 2.99 eV below the conduction-band bottom. It takes more than one electron at once (negative U), and there the charge +1 lies 0.36 eV higher. No negative state was found to be stable in the gap.", "Counting from the valence-band top, the study from r²SCAN's energies, in HSE06's gap of 3.3 eV, has (+2/0) at 0.68 eV. That puts (+2/0) 2.65 eV below HSE06's conduction-band bottom.", "At a charge of 0, it has 5 O at 2.03 to 2.17 Å, where Sr had 12 O at 2.76 Å (of which 7 O are now 3.08 to 3.63 Å away), and lies 0.9 Å off the site. At a charge of +2, it has 7 O at 2.09 to 2.88 Å, where Sr had 12 O at 2.76 Å (of which 5 O are now 3.11 to 3.44 Å away), and lies 0.6 Å off the site, and one O atom has moved 1.5 Å towards the defect's site, and two O have formed a bond of 1.44 Å.", "The defect's own relaxation in DD-RSH-CAM gained 0.24 eV at +2, 0.14 eV at +1 and 0.13 eV at 0.", "The following capture's numbers are only for information, and aren't settled, since one of its two states isn't counted as stable. At a charge of +2 the defect can capture an electron from the conduction-band bottom, which frees 2.63 eV. Its luminescence isn't settled, since with the atoms held the charge of +1 didn't stay on the defect, so these numbers are only for information. The atoms then move, by 8.6 amu^½ Å in mass-weighted distance, and give 3.10 eV to phonons, which is more than that, so it gives off no light. Of that relaxation, 0.20 eV is the correction for the cell's size, mostly for the ions' polarisation beyond it. The motion and its forces are only those within the cell. Any error in DD-RSH-CAM's gap passes into these energies. So this capture's relaxation may include a step from one well to another, which one pair of parabolas doesn't describe, and no phonon energy, Huang–Rhys factor, barrier or width is given. This capture is at the level (+2/+1), 1.64 eV above the valence-band top and 2.63 eV below the conduction-band bottom. That isn't among the levels above, since the state at a charge of +1 misses being stable by 0.36 eV where it comes nearest. In that state, with one unpaired electron and 74% of the atoms' spin on one O, it has 5 O at 2.04 to 2.17 Å, where Sr had 12 O at 2.76 Å (of which 7 O are now 2.98 to 3.61 Å away), and lies 0.9 Å off the site.", "In the study in r²SCAN, but for the move of the valence-band top to HSE06's, the last hole at a charge of +2 is bound hardly more deeply, if at all, than one that traps itself in the perfect crystal, which gains perhaps 0.15 eV with its self-interaction avoided. So it may belong or pass to the host, and that charge may not be stable.", "At a charge of +2, some of the holes are in a bond between the host's own O atoms. In DD-RSH-CAM the lowest such bond that we found in the perfect crystal, calculated likewise, has its own level (+2/0) 1.04 eV above the valence-band top. To move two of the defect's holes into one far away would cost 0.46 eV at +2."]}, "run_times": ["HSE06 single point, with a search for lower states, in our DFT code (60 atoms): 207 s on 8 vCPUs (AMD EPYC).", "HSE06 relaxation, with a search for lower states, in our DFT code, 4 runs (60 atoms): 83 to 968 s each on 8 vCPUs (AMD EPYC, Intel Xeon).", "HSE06 band edges of the host in our DFT code (5 atoms): 6 s on 16 vCPUs (AMD EPYC).", "DD-RSH-CAM single point, with a search for lower states, in our DFT code, 2 runs (60 atoms): 386 to 1,029 s each on 8 vCPUs (AMD EPYC, Intel Xeon).", "DD-RSH-CAM relaxation, with a search for lower states, in our DFT code, 5 runs (60 atoms): 120 to 2,835 s each on 8 vCPUs (AMD EPYC, Intel Xeon).", "DD-RSH-CAM band edges of the host in our DFT code (5 atoms): 7 s on 16 vCPUs (AMD EPYC).", "HSE06 single point of a reference in our DFT code, 2 runs (1 to 2 atoms): 17 to 24 s each on 8 vCPUs (AMD EPYC).", "r²SCAN single point, with a search for lower states, in our DFT code, 3 runs (60 atoms): 43 to 73 s each on 8 vCPUs (AMD EPYC, Intel Xeon).", "r²SCAN single point of a reference in our DFT code, 2 runs (1 to 2 atoms): 3 to 4 s each on 8 vCPUs (AMD EPYC)."]}